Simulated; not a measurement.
{"formula": "RbKHgF6", "space_group": "P3m1", "property": "refractive index and optical absorption", "method": {"name": "r²SCAN by independent particles, moved to HSE06's gap, without excitons, local fields, phonons or spin–orbit coupling", "program": "dft", "known_error": "We have no test on magnets, and in our tests on 54 other crystals with direct gaps over 1.2 eV, it missed the refractive index measured below the gap by 3% on average."}, "notes": ["The onsets share the error of HSE06's gap. We have no test on such magnets, and in our tests on 44 magnetic insulators of 3d metals HSE06 missed the measured gap by 0.7 eV on average.", "The remaining notes are on the crystal's structure and ground state.", "The gap of a halide in r²SCAN is typically 25 to 35% too narrow, by our tests.", "r²SCAN can choose the wrong magnetic order, or give one to a crystal that really has none."], "caution": "Some of these results are doubtful; see the notes after them.", "structure": {"cell": {"a": 6.025, "c": 4.679}, "sites": [["Rb", "1a", 0, 0, 0], ["K", "1b", "1/3", "2/3", 0.4429], ["Hg", "1c", "2/3", "1/3", 0.7233], ["F", "3d", 0.4952, 0.5048, 0.9502], ["F", "3d", 0.835, 0.165, 0.4871]], "relaxed_in": "r²SCAN", "starting_structure": "a calculated one from the Alexandria database"}, "values": {"refractive_index_at_long_wavelengths": 1.8, "electronic_permittivity": 3.25, "refractive_index_at_589_nm": 1.96, "refractive_index_at_589_nm_by_polarisation": {"across c": 2.05, "along c": 1.79}, "birefringence_at_long_wavelengths": 0.166, "birefringence_at_589_nm": 0.308, "abbe_number": null, "onset_of_direct_absorption_at_1_per_μm_eV": 2.51, "onset_above_band_gap_eV": 0.07, "onset_of_direct_absorption_at_10_per_μm_eV": 2.65, "direct_absorption_at_589_nm_per_μm": 0, "efficiency_of_an_ideal_solar_cell_0.5_μm_thick_by_direct_absorption_percent": 9.1}, "ground_state": {"method": "r²SCAN", "program": "dft", "energy_above_hull_meV_per_atom": 3, "magnetic_order": "antiferromagnetic"}, "notes_on_the_results": {"notes": ["Every transition is moved up by 1.33 eV, which makes the least direct gap 2.51 eV, as in HSE06. The band gap in HSE06 is 2.44 eV, and without phonons nothing is absorbed between the two.", "The transition across r²SCAN's least direct gap is weak: its Kane energy 2|p|²/m is 0.06 eV, as a mean over polarisations (0.09 across c and 0.00 along c). The first transition at that point whose mean Kane energy is 1 eV or more lies 2.34 eV higher.", "Some polarisation reaches 1 per μm at 2.51 eV, but from 2.92 to 3.23 eV none does, and only at 3.39 eV do they all. By axis, it is first reached at 2.51 eV across c and 3.34 eV along c. In between, the strongest absorption falls back to 0.00 per μm, at 3.06 eV.", "Up to 10 eV, the mean ε₂, smoothed by 0.1 eV, has peaks of 1.7 at 2.7 eV, 6.0 at 3.9 eV and 8.5 at 5.0 eV.", "The mean index rises by 0.3020 from 656 to 486 nm, for an Abbe number of 3.2, which doesn't count, since the crystal absorbs at or near those wavelengths.", "Sunlight (AM1.5G) offers 7.0 mA/cm² above the band gap of 2.44 eV, of which a film 500 nm thick on a mirror, with no reflection at its front, absorbs 4.7 by direct transitions. With only the radiative loss of a perfect absorber with that gap, a film's efficiency would be 9.1%. That is as uncertain as the absorption near the edge.", "The shift exceeds the gap that it corrects, so the strength of the absorption near the edge is uncertain. Where that absorption is strong, the index is uncertain too, even at long wavelengths. In a magnet one shift for all transitions is crude, and those within an ion's own shell, which colour many such crystals, are missing. Its magnetic order, with its orbitals, has less symmetry than the given structure, and so adds to any difference between polarisations. Domains, or warmth, would average that part out. If p, d or f levels of Hg form a band edge, spin–orbit coupling mixes them, which can brighten a weak or forbidden transition, though not one that parity forbids, and can shrink the spread between polarisations.", "The order of its spins splits polarisations that the given structure makes alike, so the spread of the onsets is unsure, and the birefringence may owe something to that order.", "A weaker band lies below the main absorption, and the onset at 1 per μm may be either's.", "The remaining notes are on the crystal's structure and ground state.", "The crystal's relaxation began in space group P3 with 9 atoms in the primitive cell, and ended within 0.03 Å of the higher symmetry of space group P3m1."]}, "run_times": {"this_property": ["HSE06 single point with band energies (18 atoms, 24 k-points, bands at 6 k-points, spin-polarised): 90 s on 16 vCPUs (Intel Xeon).", "r²SCAN single point with independent-particle optics (18 atoms, 126 k-points, 63-point k-mesh for the optics, 141 bands, k·p interpolation between the k-points, spin-polarised): 72 s on 16 vCPUs (AMD EPYC).", "r²SCAN single point with independent-particle optics (18 atoms, 126 k-points, 1 k-point for the optics, 25 empty bands, spin-polarised): 50 s on 16 vCPUs (AMD EPYC).", "Together these used 57 vCPU-minutes."]}}